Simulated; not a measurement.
{"formula": "Ca2Rh3Ir3B4", "space_group": "P2/m", "property": "Bader charges", "method": {"name": "r²SCAN, with Bader's analysis of the density", "program": "our DFT code", "known_error": "In our tests on over 100 crystals, our DFT code's and VASP's mean charges of an element differed by 0.01 e in the median, and by about 0.3 e at most, in perchlorates, where our DFT code's match a calculation with all the electrons."}, "notes": ["A Bader charge is not an oxidation state: in a salt it's usually smaller, and in an alloy it also counts how the atoms share the space.", "Our own script averages the atoms' charges, and gives any maximum of the density on a bond between two like atoms of a non-metal or metalloid to those atoms.", "Electrons between the atoms, as in an electride, count as an atom's unless the density has a maximum there.", "The values leave out spin–orbit coupling."], "structure": {"cell": {"a": 5.574, "b": 2.919, "c": 9.686, "beta": 90.13}, "sites": [["Ca", "2m", 0.2505, 0, 0.2502], ["Rh", "1b", 0, 0.5, 0], ["Rh", "1e", 0.5, 0.5, 0], ["Rh", "1f", 0, 0.5, 0.5], ["Ir", "1h", 0.5, 0.5, 0.5], ["Ir", "2n", 0.2491, 0.5, 0.7507], ["B", "2m", 0.2495, 0, 0.9164], ["B", "2m", 0.2508, 0, 0.5842]], "relaxed_in": "r²SCAN", "starting_structure": "a calculated one, made by putting other elements into a structure from the Materials Project or the Crystallography Open Database and relaxing it with the learned potential PET-OMat"}, "values": {"mean_charges_e": {"Ca": 1.39, "Rh": -0.36, "Ir": -0.59, "B": 0.02}, "mean_basin_volumes_Å3": {"Ca": 12.2, "Rh": 16.5, "Ir": 18.4, "B": 7.2}}, "ground_state": {"method": "r²SCAN", "program": "our DFT code", "energy_above_hull_meV_per_atom": 11, "magnetic_order": "none"}, "run_times": {"this_property": ["Our DFT code, r²SCAN single point with Bader charges (12 atoms, 540 k-points): 20 s on 16 vCPUs (AMD EPYC)."]}}